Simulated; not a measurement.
{"formula": "IrBe2", "space_group": "Cmcm", "property": "Mössbauer parameters", "of": {"nucleus": "193Ir"}, "method": {"name": "r²SCAN", "program": "dft", "known_error": "These runs use's own PAW data, which differ from the ground state's."}, "notes": ["Spin–orbit coupling is left out, which can move the gradients at and beside Ir. In our tests it moved some heavy elements' by next to nothing, and Bi's in Bi₂Se₃ by over half.", "Where the asymmetry is near 1, the signs and Vzz's axis say little."], "structure": {"cell": {"a": 2.832, "b": 11.689, "c": 3.644}, "sites": [["Ir", "4c", 0, 0.102, 0.25], ["Be", "4c", 0, 0.435, 0.25], ["Be", "4c", 0, 0.7641, 0.25]], "relaxed_in": "r²SCAN", "starting_structure": "a calculated one from the Open Quantum Materials Database"}, "values": {"sites": {"Ir": {"isomer_shift_mm_per_s": 0.46, "quadrupole_splitting_mm_per_s": 2.52, "Vzz_1e21_V_per_m2": 14.4, "asymmetry": 0.93, "Vzz_axis": "along c"}}}, "ground_state": {"method": "r²SCAN", "program": "dft", "energy_above_hull_meV_per_atom": 0, "magnetic_order": "none"}, "notes_on_the_results": {"notes": ["The parameters are for atoms at rest. Velocities are for the γ ray of 73 keV. The splitting has the sign of eQVzz, for the ground level's tabulated quadrupole moment Q of +751 mb (Stone, IAEA, INDC(NDS)-0833, 2021).", "By Löwdin's projections in the DFT code, Ir's d orbitals hold 7.96 electrons, and dxy + dx²−y² − (dxz + dyz)/2 − dz² is −0.06, with z along the axis of Vzz. These counts move charge from anions to cations, so they compare only between sites with like neighbours, and to about 0.03 electron. A positive imbalance makes Vzz more positive, but uneven p orbitals, which aren't counted, often outweigh it.", "The isomer shift is against Ir metal, from the density at the nucleus by a straight line that is fitted to the measured shifts of 7 sites. So few sites make the known error itself unsure, and five of them are complex ions, which we calculated in salts of our own choice."]}, "run_times": {"this_property": ["r²SCAN single point with electric field gradients (6 atoms, 6,840 k-points): 19 s on 4 vCPUs (Intel Xeon).", "r²SCAN single point with electric field gradients on a coarser k-mesh as a check (6 atoms, 3,240 k-points): 33 s on 4 vCPUs (Intel Xeon).", "r²SCAN single point (6 atoms, 1,512 k-points): 19 s on 4 vCPUs (Intel Xeon).", "Together these used 4.7 vCPU-minutes."]}}